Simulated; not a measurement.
{"formula": "Gd3BiO4Br4", "space_group": "Amm2", "property": "band gap", "method": {"name": "HSE06, without phonons or spin–orbit coupling, but for the values that name the coupling", "program": "dft", "known_error": "In our tests on 56 compounds of Tl, Pb or Bi, HSE06 without spin–orbit coupling missed the measured gap by 0.5 eV on average, and was usually too wide."}, "notes": ["Whether the gap is direct is judged in the zone of the magnetic cell, which is twice as large as the crystal's primitive cell and folds its bands.", "That is with the moments along c, and is only an estimate, since a magnet's band edges may be other states in the two methods.", "The remaining notes are on the crystal's structure and ground state.", "r²SCAN+rVV10 can choose the wrong magnetic order, or give one to a crystal that really has none."], "caution": "The crystal's structure or ground state is in some doubt; see the notes after the results.", "structure": {"cell": {"a": 3.884, "b": 7.8, "c": 16.206}, "sites": [["Gd", "2a", 0, 0, 0], ["Gd", "4e", 0.5, 0.248, 0.1463], ["Bi", "2a", 0, 0, 0.5003], ["O", "2b", 0.5, 0, 0.0752], ["O", "2b", 0.5, 0, 0.5728], ["O", "4d", 0, 0.2465, 0.5734], ["Br", "2a", 0, 0, 0.2436], ["Br", "2a", 0, 0, 0.7402], ["Br", "4e", 0.5, 0.2321, 0.9011]], "relaxed_in": "r²SCAN+rVV10", "starting_structure": "a calculated one, made by putting other elements into a structure from the Materials Project or the Crystallography Open Database and relaxing it with the learned potential PET-OMat"}, "values": {"band_gap_eV": 4.87, "gap_type": "direct", "least_direct_gap_eV": 4.87, "band_gap_with_spin_orbit_eV": 4.36}, "ground_state": {"method": "r²SCAN+rVV10", "program": "dft", "energy_above_hull_meV_per_atom": 0, "band_gap_eV": 3.94, "band_gap_with_spin_orbit_eV": 3.43, "magnetic_order": "antiferromagnetic", "kind_of_order_is_decided_in_this_method": false}, "notes_on_the_results": {"notes": ["The gap with spin–orbit coupling is HSE06's, less the 0.51 eV that the coupling takes from the gap in r²SCAN+rVV10 on this structure.", "The remaining notes are on the crystal's structure and ground state.", "The crystal's relaxation moved far from the starting structure.", "The magnetic order is undecided, since the lowest states are too close to rank with confidence.", "The gap depends on the order: in r²SCAN+rVV10 and on the same k-points, another state, with a net moment of 7.0 μB per formula unit, has a gap that is 0.08 eV narrower."]}, "run_times": {"this_property": ["HSE06 single point with band energies (24 atoms, 18 k-points, bands at 6 k-points, spin-polarised): 1.9 min on 16 vCPUs (Intel Xeon)."]}}